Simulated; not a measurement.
{"formula": "Cu3ScSe3", "space_group": "R-3", "property": "spin–orbit splittings at the band edges", "method": {"name": "r²SCAN with spin–orbit coupling", "program": "dft", "known_error": "In our tests on 11 semiconductors with no atom heavier than tellurium, r²SCAN's split-off energies were typically 5% under the measured ones (in Carrier and Wei, arXiv:cond-mat/0403409), while its gaps are usually too narrow, and its spin splittings have had only one test against measurement (Sakano et al., arXiv:1205.3005)."}, "notes": ["The bands, and so the gap, were made self-consistent with spin–orbit coupling, with no atom moved.", "The crystal has an inversion, which with time reversal keeps every level twofold, so no band's spins are split.", "Coordinates of k are in the reciprocal axes of the conventional cell.", "The remaining notes are on the crystal's structure and ground state.", "r²SCAN puts Cu's and Ag's filled d levels too high, so such a compound's gap is typically 0.6 to 1.1 eV too narrow, and can close."], "values": {"r²SCAN_gap_without_the_coupling_eV": 1.02, "r²SCAN_gap_with_the_coupling_eV": 0.94, "valence_top_at": "Γ", "conduction_bottom_at": "near k = (0.47, 0.06, 0.4)", "valence_split_off_energy_eV": 0.2, "valence_spin_splitting_meV": 0, "valence_spin_splitting_coefficient_α_eV_Å": 0, "conduction_spin_splitting_meV": 0, "conduction_spin_splitting_coefficient_α_eV_Å": 0}, "structure": {"cell": {"a": 6.813, "c": 19.297}, "sites": [["Cu", "18f", -0.0006, 0.3474, 0.1278], ["Sc", "6c", 0, 0, 0.3333], ["Se", "18f", 0.0011, 0.3297, 0.9221]], "relaxed_in": "r²SCAN", "starting_structure": "a calculated one from the Materials Project"}, "ground_state": {"method": "r²SCAN", "program": "dft", "energy_above_hull_meV_per_atom": 24, "magnetic_order": "none"}, "notes_on_the_results": {"notes": ["Without the coupling, the valence edge at Γ has three levels within 219 meV. With it, the second pair of levels there lies 113 meV lower than the first, and the third 339 meV lower. That fits one threefold level which the crystal field has split, with a split-off energy of 204 meV, though the levels' orbitals weren't examined.", "Without the coupling, the conduction edge isn't a threefold level that lies clear of the other bands, so it gets no split-off energy."]}, "run_times": {"this_property": ["r²SCAN+SOC single point with band energies (14 atoms, 50 k-points, with a search for the band edges over many further k-points): 15 s on 16 vCPUs (AMD EPYC)."]}}